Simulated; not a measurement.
{"formula": "CsCd2Cl5", "space_group": "Cmcm", "property": "Bader charges", "method": {"name": "r²SCAN+rVV10, with Bader's analysis of the density", "program": "our DFT code", "known_error": "In our tests on over 100 crystals, our DFT code's and VASP's mean charges of an element differed by 0.01 e in the median, and by about 0.3 e at most, in perchlorates, where our DFT code's match a calculation with all the electrons."}, "notes": ["A Bader charge is not an oxidation state: in a salt it's usually smaller, and in an alloy it also counts how the atoms share the space.", "Our own script averages the atoms' charges, and gives any maximum of the density on a bond between two like atoms of a non-metal or metalloid to those atoms.", "The remaining notes are on the crystal's structure and ground state.", "The gap of a halide in r²SCAN+rVV10 is typically 25 to 35% too narrow, by our tests."], "structure": {"cell": {"a": 5.554, "b": 11.962, "c": 13.255}, "sites": [["Cs", "4c", 0, -0.0012, 0.25], ["Cd", "8f", 0, 0.3522, 0.0584], ["Cl", "4c", 0, 0.2886, 0.25], ["Cl", "8f", 0, 0.1593, 0.5284], ["Cl", "8f", 0, 0.4447, 0.6187]], "relaxed_in": "r²SCAN+rVV10", "starting_structure": "a calculated one from the Alexandria database"}, "values": {"mean_charges_e": {"Cs": 0.87, "Cd": 1.22, "Cl": -0.66}, "mean_basin_volumes_Å3": {"Cs": 34.4, "Cd": 16.4, "Cl": 30.1}}, "ground_state": {"method": "r²SCAN+rVV10", "program": "our DFT code", "energy_above_hull_meV_per_atom": 44, "magnetic_order": "none"}, "run_times": {"this_property": ["Our DFT code, r²SCAN+rVV10 single point with Bader charges (16 atoms, 120 k-points): 35 s on 16 vCPUs (Intel Xeon)."]}}